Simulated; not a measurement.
{"formula": "C40H26K2O8", "space_group": "C2/c", "property": "effective masses", "method": {"name": "r²SCAN+rVV10 without spin–orbit coupling or phonons, as the bare bands' conductivity masses, averaged over each edge's carriers at 300 K", "program": "The DFT code and BoltzTraP2 26.3.1"}, "notes": ["A carrier's mass is the harmonic mean over directions.", "The distance to the next band is the least at one k-point, among the states within 0.1 eV of the edge.", "A density-of-states mass gives the effective density of states at 300 K, and can lie under the conductivity mass where a band isn't parabolic.", "Values are capped at 50 mₑ. A heavier mass is only rough, and the interpolation's noise can make it far too light.", "Coordinates of k are in the reciprocal axes of the conventional cell.", "The remaining notes are on the crystal's structure and ground state.", "The gap in r²SCAN+rVV10 is typically 20 to 30% too narrow, by our tests."], "caution": "Some of these results are doubtful; see the notes after them.", "structure": {"cell": {"a": 34.844, "b": 6.861, "c": 5.947, "beta": 97.21}, "sites": [["K", "4e", 0, 0.2045, 0.25], ["H", "4e", 0, 0.6471, 0.25], ["H", "8f", 0.0801, 0.3902, 0.406], ["H", "8f", 0.1185, 0.0981, 0.0291], ["H", "8f", 0.1456, 0.394, 0.3087], ["H", "8f", 0.1852, 0.108, 0.94], ["H", "8f", 0.1976, 0.382, 0.2271], ["H", "8f", 0.2378, 0.1156, 0.8681], ["C", "8f", 0.0546, 0.2363, 0.7836], ["C", "8f", 0.0948, 0.2424, 0.724], ["C", "8f", 0.1031, 0.327, 0.5225], ["C", "8f", 0.1249, 0.1634, 0.8721], ["C", "8f", 0.1406, 0.3292, 0.4684], ["C", "8f", 0.1625, 0.1696, 0.82], ["C", "8f", 0.1714, 0.2503, 0.6157], ["C", "8f", 0.2113, 0.2498, 0.5572], ["C", "8f", 0.2202, 0.3234, 0.3499], ["C", "8f", 0.2424, 0.1758, 0.7053], ["O", "8f", 0.0308, 0.3613, 0.6767], ["O", "8f", 0.0453, 0.1203, 0.9269]], "relaxed_in": "r²SCAN+rVV10", "starting_structure": "a measured one from the Crystallography Open Database"}, "values": {"electron_mass_mₑ": 6.8, "electron_masses_by_direction_mₑ": {"at 6° from c": 3.2, "at 6° from the normal to the bc plane": 13, "along b": 17}, "electron_density_of_states_mass_mₑ": 11, "effective_density_of_conduction_states_at_300_K_per_cm3": 8.8e+20, "conduction_bottom_at": "zone-boundary point k = (0.5, 0.5, −0.5)", "distance_to_the_next_conduction_band_eV": 0.0, "hole_mass_mₑ": 26, "hole_masses_by_direction_mₑ": {"at 21° from c": 15, "at 19° from [101]": 27, "along b": "over 50"}, "hole_density_of_states_mass_mₑ": 15, "effective_density_of_valence_states_at_300_K_per_cm3": 1.4e+21, "valence_top_at": "zone-boundary point k = (0, 0, 0.5)", "distance_to_the_next_valence_band_eV": 0.0}, "ground_state": {"method": "r²SCAN+rVV10", "program": "dft", "energy_above_hull_meV_per_atom": 146, "magnetic_order": "none"}, "notes_on_the_results": {"notes": ["Holes, whose edge lies at the zone-boundary point k = (0, 0, 0.5): 14.8 mₑ at 21° from c, 26.7 at 19° from [101] and 120 along b, with a harmonic mean of 26.3. Their density-of-states mass, with all bands and valleys, is 14.8 mₑ. Two bands meet at the edge, to within 5 meV."], "on_the_method": {"known_error": "We have no test on bands as narrow as its electrons' and holes', whose masses depend strongly on the functional, and whose real carriers often hop as small polarons."}}, "run_times": {"this_property": ["r²SCAN+rVV10 single point with band energies, 7 runs (76 atoms, 20 k-points): from 9 s (bands at 2 k-points) to 1.8 min (bands at 320 k-points) on 16 vCPUs (AMD EPYC), summing to 5.9 min.", "BoltzTraP2, band interpolation and Boltzmann transport (76 atoms, 4 bands, 303 irreducible k-points): 7 s on 4 vCPUs (AMD EPYC).", "Together these used 95 vCPU-minutes."]}}